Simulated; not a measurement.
{"material": "amorphous SiO₂/largely crystalline HfO₂ with an oxide layer of 50% Al and 50% Eu", "family": "dipole layers between amorphous silica and largely crystalline hafnia", "design": {"dopant": "Eu", "codopant": "Al", "share": 50}, "added_cations_1e14_per_cm2": {"Al": 3.63, "Eu": 3.63}, "method": "Learned potentials made this structure. NEP89 quenched the two films, and PET-MAD relaxed them, and then, with every mass set to 25 u, melted the middle of the stack at 5000 K, held it at 3200 K for 4.5 ps, cooled it to 1400 K in 9 ps and then to 100 K, and relaxed it. r²SCAN in VASP at 420 eV (PAW, Γ point, dipole correction) then relaxed it for up to 12 steps, towards 0.12 eV/Å. Atoms tagged 0 stayed where the potentials put them, and those tagged 2 moved as one body. A threshold shift is the vacuum step of a blank, which is the same stack with a layer of HfO₂, less this stack's. The learned potential is poor for open 4f shells, so it melted Y in place of Eu, and only the DFT relaxation tells the two apart. There Eu is trivalent, with its 4f electrons held in the core, so their levels are left out of the gap. Our DFT code has no PAW file of Eu, Gd or Yb with 4f in the core, so VASP calculated these cells. The undoped ones are our DFT code's.", "check_against_measurements": "This method missed its check: for six elements, differences between mean shifts were 0.32 V off, where 0.25 was allowed and predicting no change gives 0.44. That supports a large change's direction, and not its size. The other quantities are unchecked. Measured with Al alone, in other stacks: +40 mV for each 10¹⁴/cm² (Suarez-Segovia et al., IEEE Electron Device Letters), and +0.12 V for 0.56 nm of its oxide (Zheng et al., IEEE Transactions on Electron Devices, 2022). No measured shift was compared for Eu.", "limits": "There is no silicon channel, gate metal or fixed charge, and the layer was put at the interface by hand. The potentials have no explicit long-range electrostatics. PET-MAD's energies favour large dipoles more than r²SCAN's do, so it probably exaggerates differences between layers. The slab's free faces can set its gap. The melt's height is fixed by an assumed volume for each oxide, which the added thickness mostly repeats.", "note": "This is one small glass. Its step scatters from glass to glass by 0.6 to 1.2 V, depending on the layer, so only the mean of many is a prediction. A state's shares are of its weight inside VASP's PAW spheres, and another division would give other shares.", "zero_of_the_shifts": "The blank only adds HfO₂ to HfO₂, which should shift nothing, yet its vacuum step lies 0.26 ± 0.05 V from that of the stack with no layer, for an unknown cause. So the zero of these shifts is unsure by about that much, and those from the blank were mostly more negative than the measured ones. This layer's mean shift is negative from the blank and positive from the stack with no layer, so the calculation doesn't show which way it moves a threshold.", "threshold_shift_of_all_cells_V": {"mean": -0.202, "standard_error": 0.072, "cells": 128, "mean_from_the_stack_with_no_layer": 0.062}, "r2SCAN": {"vacuum_step_hafnia_less_silica_eV": 0.494, "slab_gap_eV": 1.653, "highest_filled_state_shares": {"Si": 0.0, "O": 0.92, "Hf": 0.07, "Al": 0.0, "Eu": 0.01}, "lowest_empty_state_shares": {"Si": 0.38, "O": 0.61, "Hf": 0.0, "Al": 0.0, "Eu": 0.01}, "threshold_shift_V": -2.021, "largest_force_left_eV_per_angstrom": 0.324, "dopants": {"Al": {"effective_coordination_number": 4.22, "oxygen_bond_angstrom": 1.791, "share_of_its_oxygens_on_Si": 0.57, "share_of_its_oxygens_on_Hf": 0.36}, "Eu": {"effective_coordination_number": 5.29, "oxygen_bond_angstrom": 2.288, "share_of_its_oxygens_on_Si": 0.45, "share_of_its_oxygens_on_Hf": 0.6}}, "Si_O_Si_bridges": 39, "oxygens_on_one_Si": 17, "O_O_bonds": 0}, "structure_from_the_learned_potentials": {"cell_angstrom": [10.5, 10.5, 29.0], "elements": "Si Si O O Si O Si O Si Si O O O O O O Si O O Si O O Si O O O O O Si O O O O Si O O Si Si O O Si O Si Si O O Si Si O O O O O O Si O O O O O O O Si O O Si O Si Si O O Si O O O Hf Hf O Hf Hf O Hf Hf O O O O O O Hf O O O O O O O O O Hf Hf O O O Hf Hf O O O Hf O O O O Hf O Hf O O Hf Hf O Hf Hf Hf Hf O O O O O Hf O Hf O O O O O Hf O O O Hf Al Eu O Al Eu O O O O O Al Al O Eu O Eu O O O O", "tags": "10101111000111100010000110110000000110011110001110101001110001100001000111221222111212212211122122212112111212222121112212112121112222112121112211111111111111111111", "positions_angstrom": [[0.594, 3.805, 11.891], [3.743, 7.962, 6.17], [7.591, 8.528, 12.062], [6.683, 7.696, 8.065], [0.961, 7.446, 16.49], [1.272, 7.887, 9.561], [3.582, 1.07, 14.792], [2.685, 5.63, 9.186], [7.82, 4.75, 7.223], [2.595, 2.684, 7.499], [5.491, 1.182, 6.336], [0.502, 0.886, 10.636], [3.307, 5.985, 11.976], [4.932, 7.538, 18.285], [6.828, 9.892, 9.959], [7.615, 5.301, 8.741], [2.109, 6.927, 8.479], [10.08, 1.79, 8.336], [6.292, 6.805, 10.496], [6.416, 6.373, 8.949], [4.412, 10.348, 8.298], [3.906, 3.559, 7.819], [4.159, 0.345, 6.762], [2.652, 9.09, 12.947], [4.965, 8.623, 12.033], [9.396, 4.462, 7.06], [4.695, 3.976, 13.037], [4.508, 0.427, 10.736], [6.806, 7.455, 6.453], [1.114, 6.364, 7.347], [6.284, 1.548, 8.833], [2.072, 2.208, 8.936], [2.573, 7.153, 5.318], [4.028, 4.717, 8.94], [5.128, 5.672, 8.287], [0.242, 3.511, 10.302], [10.305, 8.419, 9.432], [6.64, 1.864, 7.267], [7.368, 5.939, 6.198], [2.188, 3.64, 12.083], [10.165, 0.898, 12.064], [2.442, 7.271, 17.008], [7.985, 9.718, 11.059], [9.496, 8.738, 6.525], [3.752, 9.564, 5.87], [1.523, 3.654, 6.826], [5.596, 0.988, 16.9], [0.596, 2.119, 9.557], [4.302, 4.093, 10.398], [0.493, 5.216, 5.13], [8.311, 5.63, 14.471], [6.892, 3.44, 6.99], [10.277, 2.456, 12.572], [9.544, 8.254, 8.086], [1.056, 6.641, 5.755], [10.337, 5.057, 12.541], [9.462, 8.992, 10.581], [8.587, 0.571, 11.686], [3.296, 7.754, 7.734], [2.926, 1.389, 6.609], [8.011, 1.134, 6.87], [0.157, 10.353, 13.148], [3.659, 4.428, 11.901], [10.473, 7.84, 5.573], [5.292, 7.533, 5.837], [9.605, 1.288, 6.842], [10.063, 10.273, 6.46], [5.468, 0.298, 9.497], [0.107, 3.94, 6.122], [7.954, 8.522, 5.983], [10.096, 2.412, 5.733], [6.221, 7.626, 11.91], [4.905, 0.477, 15.547], [5.719, 2.221, 20.24], [1.898, 4.117, 22.053], [8.618, 0.616, 23.435], [8.006, 2.323, 17.71], [4.616, 7.621, 21.86], [3.371, 0.618, 23.444], [6.032, 2.367, 22.334], [5.0, 7.674, 15.427], [6.925, 6.97, 15.232], [2.051, 4.483, 19.139], [9.868, 4.12, 21.849], [0.822, 2.28, 20.202], [9.867, 0.618, 21.853], [4.667, 2.371, 23.811], [5.814, 8.989, 20.231], [4.617, 0.621, 21.857], [0.784, 5.868, 22.335], [10.366, 4.267, 18.42], [3.931, 0.938, 13.244], [4.621, 0.676, 18.115], [9.866, 7.619, 21.85], [1.897, 7.62, 22.055], [7.08, 2.798, 14.197], [9.915, 2.37, 23.809], [7.475, 9.369, 23.859], [7.474, 5.864, 23.864], [4.215, 6.332, 16.764], [6.032, 9.368, 22.337], [7.105, 0.425, 17.153], [9.034, 3.38, 16.399], [2.224, 2.368, 23.87], [10.067, 7.692, 19.679], [10.107, 0.838, 19.718], [2.876, 6.193, 19.728], [2.225, 9.368, 23.869], [0.427, 9.441, 20.239], [3.369, 7.618, 23.446], [7.146, 0.618, 22.043], [4.617, 4.125, 21.859], [1.897, 0.618, 22.056], [2.205, 0.363, 15.19], [0.784, 2.367, 22.338], [3.314, 2.984, 19.654], [6.855, 7.574, 19.177], [5.884, 5.952, 20.248], [9.916, 9.364, 23.809], [8.621, 7.614, 23.436], [9.086, 4.406, 19.873], [7.474, 2.365, 23.858], [3.982, 1.067, 19.89], [3.885, 7.948, 19.927], [0.783, 9.367, 22.338], [5.499, 3.621, 14.839], [7.147, 4.118, 22.044], [9.581, 0.806, 17.789], [8.481, 8.885, 19.213], [6.107, 6.721, 13.216], [7.144, 7.616, 22.051], [3.369, 4.118, 23.445], [9.916, 5.865, 23.806], [8.62, 4.115, 23.434], [0.433, 5.792, 20.248], [4.268, 4.743, 18.028], [4.666, 5.868, 23.821], [0.925, 8.305, 15.047], [2.224, 5.868, 23.865], [5.354, 4.119, 19.527], [1.89, 4.222, 17.138], [3.108, 9.732, 19.907], [4.668, 9.37, 23.815], [6.03, 5.865, 22.342], [2.36, 3.991, 15.422], [8.666, 9.325, 16.96], [7.307, 7.57, 17.19], [3.97, 10.093, 12.171], [9.007, 3.609, 14.185], [6.005, 2.578, 16.808], [0.142, 6.102, 16.019], [0.038, 8.109, 17.662], [3.285, 5.445, 15.063], [5.928, 5.271, 15.863], [1.491, 9.735, 14.101], [0.107, 4.316, 16.637], [8.498, 8.28, 14.937], [3.803, 7.211, 13.599], [7.278, 4.052, 18.763], [9.88, 6.886, 13.968], [0.686, 3.733, 14.992], [3.562, 2.674, 15.227], [8.669, 2.285, 19.706], [8.471, 6.338, 19.688]]}, "structure_after_r2SCAN": {"cell_angstrom": [10.5, 10.5, 29.0], "elements": "Si Si O O Si O Si O Si Si O O O O O O Si O O Si O O Si O O O O O Si O O O O Si O O Si Si O O Si O Si Si O O Si Si O O O O O O Si O O O O O O O Si O O Si O Si Si O O Si O O O Hf Hf O Hf Hf O Hf Hf O O O O O O Hf O O O O O O O O O Hf Hf O O O Hf Hf O O O Hf O O O O Hf O Hf O O Hf Hf O Hf Hf Hf Hf O O O O O Hf O Hf O O O O O Hf O O O Hf Al Eu O Al Eu O O O O O Al Al O Eu O Eu O O O O", "tags": "10101111000111100010000110110000000110011110001110101001110001100001000111221222111212212211122122212112111212222121112212112121112222112121112211111111111111111111", "positions_angstrom": [[0.556, 3.726, 11.901], [3.743, 7.962, 6.17], [7.514, 8.57, 12.075], [6.683, 7.696, 8.065], [0.927, 7.431, 16.654], [1.254, 7.879, 9.541], [3.401, 1.118, 14.774], [2.675, 5.611, 9.147], [7.82, 4.75, 7.223], [2.595, 2.684, 7.499], [5.491, 1.182, 6.336], [0.514, 0.822, 10.619], [3.143, 5.957, 11.89], [4.826, 7.518, 18.273], [6.811, 9.905, 9.944], [7.615, 5.301, 8.741], [2.109, 6.927, 8.479], [10.08, 1.79, 8.336], [6.279, 6.82, 10.487], [6.416, 6.373, 8.949], [4.412, 10.348, 8.298], [3.906, 3.559, 7.819], [4.159, 0.345, 6.762], [2.618, 9.078, 12.994], [4.884, 8.623, 11.972], [9.396, 4.462, 7.06], [4.552, 4.064, 13.072], [4.493, 0.436, 10.76], [6.806, 7.455, 6.453], [1.114, 6.364, 7.347], [6.284, 1.548, 8.833], [2.072, 2.208, 8.936], [2.573, 7.153, 5.318], [4.028, 4.717, 8.94], [5.128, 5.672, 8.287], [0.164, 3.451, 10.311], [10.284, 8.41, 9.443], [6.64, 1.864, 7.267], [7.368, 5.939, 6.198], [2.151, 3.543, 11.993], [10.182, 0.82, 12.061], [2.357, 7.216, 17.31], [7.951, 9.722, 11.063], [9.496, 8.738, 6.525], [3.752, 9.564, 5.87], [1.523, 3.654, 6.826], [5.428, 0.961, 16.852], [0.595, 2.084, 9.571], [4.287, 4.092, 10.395], [0.493, 5.216, 5.13], [8.286, 5.6, 14.534], [6.892, 3.44, 6.99], [10.324, 2.355, 12.606], [9.544, 8.254, 8.086], [1.056, 6.641, 5.755], [10.307, 4.965, 12.563], [9.398, 8.945, 10.568], [8.597, 0.568, 11.656], [3.296, 7.754, 7.734], [2.926, 1.389, 6.609], [8.011, 1.134, 6.87], [0.12, 10.218, 13.115], [3.562, 4.414, 11.873], [10.473, 7.84, 5.573], [5.292, 7.533, 5.837], [9.605, 1.288, 6.842], [10.063, 10.273, 6.46], [5.451, 0.312, 9.52], [0.107, 3.94, 6.122], [7.954, 8.522, 5.983], [10.096, 2.412, 5.733], [6.163, 7.649, 11.905], [4.728, 0.468, 15.488], [5.449, 2.384, 20.217], [1.693, 4.245, 22.028], [8.412, 0.744, 23.41], [7.742, 2.36, 17.762], [4.411, 7.75, 21.834], [3.166, 0.746, 23.419], [5.827, 2.496, 22.309], [4.94, 7.645, 15.443], [6.873, 6.95, 15.228], [1.605, 4.378, 19.407], [9.663, 4.248, 21.824], [0.587, 2.455, 20.182], [9.662, 0.747, 21.828], [4.462, 2.5, 23.786], [5.624, 9.029, 20.18], [4.412, 0.75, 21.832], [0.579, 5.996, 22.31], [9.988, 4.39, 18.583], [3.744, 0.99, 13.215], [4.402, 0.774, 18.049], [9.66, 7.748, 21.825], [1.692, 7.748, 22.03], [6.928, 2.757, 14.119], [9.71, 2.499, 23.784], [7.27, 9.497, 23.834], [7.269, 5.992, 23.839], [4.138, 6.309, 16.776], [5.826, 9.496, 22.312], [6.909, 0.389, 17.187], [8.827, 3.397, 16.493], [2.019, 2.497, 23.845], [9.899, 7.792, 19.708], [9.894, 0.943, 19.715], [3.116, 5.702, 19.792], [2.02, 9.497, 23.844], [0.222, 9.575, 20.228], [3.164, 7.747, 23.421], [6.941, 0.746, 22.018], [4.412, 4.254, 21.834], [1.692, 0.747, 22.031], [2.03, 0.403, 15.188], [0.579, 2.496, 22.313], [3.059, 2.97, 19.638], [6.726, 7.625, 19.161], [5.73, 6.066, 20.245], [9.711, 9.493, 23.784], [8.415, 7.743, 23.411], [8.566, 4.428, 19.916], [7.268, 2.494, 23.833], [3.829, 1.102, 19.857], [3.766, 7.908, 19.89], [0.578, 9.496, 22.313], [5.377, 3.569, 14.832], [6.942, 4.246, 22.019], [9.385, 0.919, 17.808], [8.307, 8.951, 19.179], [6.064, 6.733, 13.195], [6.938, 7.744, 22.026], [3.164, 4.246, 23.42], [9.71, 5.994, 23.781], [8.415, 4.244, 23.409], [0.506, 6.082, 20.222], [4.393, 4.599, 17.705], [4.461, 5.997, 23.796], [0.988, 8.247, 15.171], [2.018, 5.997, 23.84], [4.82, 4.298, 19.563], [1.645, 4.149, 17.406], [3.019, 9.699, 19.896], [4.463, 9.499, 23.79], [5.824, 5.994, 22.317], [2.208, 3.989, 15.699], [8.577, 9.366, 16.921], [7.223, 7.526, 17.17], [3.907, 10.1, 12.199], [8.92, 3.526, 14.225], [5.893, 2.526, 16.688], [0.058, 6.115, 16.189], [-0.041, 8.191, 17.723], [2.998, 5.498, 15.203], [5.831, 5.259, 15.676], [1.435, 9.668, 14.156], [-0.122, 4.345, 16.81], [8.438, 8.265, 14.886], [3.717, 7.125, 13.62], [6.994, 4.085, 18.776], [9.91, 6.83, 14.035], [0.551, 3.732, 15.19], [3.391, 2.701, 15.264], [8.395, 2.284, 19.758], [8.326, 6.429, 19.776]]}, "run_times": ["melt and quench of 2 cells with the learned potential PET-MAD, 64 runs (164 atoms): 2,429 to 6,359 s each on 4 vCPUs (AMD EPYC, Intel Xeon).", "r²SCAN relaxation in VASP, 128 runs (164 atoms): 1,006 to 4,947 s each on 16 vCPUs (AMD EPYC, Intel Xeon).", "HSE06 single point in VASP, 4 runs (164 atoms): 1,212 to 1,855 s each on 16 vCPUs (AMD EPYC)."]}